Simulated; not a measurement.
{"formula": "BaSr3Pd", "space_group": "Pc", "property": "Bader charges", "method": {"name": "r²SCAN+rVV10, with Bader's analysis of the density", "program": "our DFT code", "known_error": "In our tests on over 100 crystals, our DFT code's and VASP's mean charges of an element differed by 0.01 e in the median, and by about 0.3 e at most, in perchlorates, where our DFT code's match a calculation with all the electrons."}, "notes": ["Sites are numbered by element in the order of the structure's list, and are given only where an element's atoms differ by 0.05 e or more.", "A Bader charge is not an oxidation state: in a salt it's usually smaller, and in an alloy it also counts how the atoms share the space.", "Our own script averages the atoms' charges, and gives any maximum of the density on a bond between two like atoms of a non-metal or metalloid to those atoms.", "Electrons between the atoms, as in an electride, count as an atom's unless the density has a maximum there."], "caution": "The crystal's structure or ground state is in some doubt; see the notes after the results.", "values": {"mean_charges_e": {"Ba": 0.52, "Sr": 0.58, "Pd": -2.25}, "charges_of_unlike_sites_e": {"Sr1": 0.72, "Sr2": 0.83, "Sr3": 0.18}, "mean_basin_volumes_Å3": {"Ba": 50.8, "Sr": 44.7, "Pd": 52.4}}, "structure": {"cell": {"a": 7.57, "b": 8.741, "c": 7.598, "beta": 109.31}, "sites": [["Ba", "2a", 0, 0.1279, 0], ["Sr", "2a", 0.0092, 0.3837, 0.4972], ["Sr", "2a", 0.487, 0.3838, -0.0029], ["Sr", "2a", 0.4947, 0.1318, 0.4909], ["Pd", "2a", 0.2473, 0.3685, 0.2471]], "relaxed_in": "r²SCAN+rVV10", "starting_structure": "a calculated one from the Alexandria database"}, "ground_state": {"method": "r²SCAN+rVV10", "program": "our DFT code", "energy_above_hull_meV_per_atom": 12, "magnetic_order": "none"}, "notes_on_the_results": {"notes": ["The remaining notes are on the crystal's structure and ground state.", "Another structure of this formula, one from OQMD in space group I4mm, lies 6 meV per atom below the crystal."]}, "run_times": {"this_property": ["Our DFT code, r²SCAN+rVV10 single point with Bader charges (10 atoms, 192 k-points): 36 s on 16 vCPUs (Intel Xeon)."]}}